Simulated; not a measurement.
{"formula": "KCuTiBr6", "space_group": "C2", "property": "spin–orbit splittings at the band edges", "method": {"name": "r²SCAN with spin–orbit coupling", "program": "dft", "known_error": "In our tests on 11 semiconductors with no atom heavier than tellurium, r²SCAN's split-off energies were typically 5% under the measured ones (in Carrier and Wei, arXiv:cond-mat/0403409), while its gaps are usually too narrow, and its spin splittings have had only one test against measurement (Sakano et al., arXiv:1205.3005)."}, "notes": ["The bands, and so the gap, were made self-consistent with spin–orbit coupling, with no atom moved.", "Coordinates of k are in the reciprocal axes of the conventional cell.", "The remaining notes are on the crystal's structure and ground state.", "r²SCAN binds monovalent Cu in halides too weakly against divalent Cu and the metal, by 0.3 to 0.5 eV for each Cu atom in our tests against measurement. So it makes the real CuCl, CuBr and CuI unstable, and halides with less Cu too stable.", "r²SCAN+rVV10 puts Cu's and Ag's filled d levels too high, so such a compound's gap is typically 1 to 2 eV too narrow, and can close."], "caution": "Some of these results are doubtful; see the notes after them.", "structure": {"cell": {"a": 6.344, "b": 12.512, "c": 6.942, "beta": 97.52}, "sites": [["K", "2a", 0, 0, 0], ["Cu", "2b", 0, 0.4261, 0.5], ["Ti", "2b", 0, 0.6926, 0.5], ["Br", "4c", 0.1765, 0.5531, 0.3106], ["Br", "4c", 0.2013, 0.8358, 0.3227], ["Br", "4c", 0.2097, 0.209, 0.2308]], "relaxed_in": "r²SCAN+rVV10", "starting_structure": "a calculated one from the Alexandria database"}, "values": {"r²SCAN_gap_without_the_coupling_eV": 0.84, "r²SCAN_gap_with_the_coupling_eV": 0.83, "valence_top_at": "near k = (0.04, 0, 0.25)", "conduction_bottom_at": "near k = (0.46, 0.46, 0.04)", "valence_spin_splitting_meV": 11, "conduction_spin_splitting_meV": 4, "conduction_spin_splitting_coefficient_α_eV_Å": "under 0.05"}, "ground_state": {"method": "r²SCAN+rVV10", "program": "dft", "energy_above_hull_meV_per_atom": 55, "magnetic_order": "none"}, "notes_on_the_results": {"notes": ["Without the coupling, the valence edge at the zone-boundary point k = (0, 0, 0.5) has three levels within 279 meV. With it, the second pair of levels there lies 184 meV lower than the first, and the third 278 meV lower. The closest fit to one threefold level has a split-off energy of 11 meV. That doesn't count as a value, since unrelated levels can fit so small an energy by chance.", "Without the coupling, the conduction edge at the zone-boundary point k = (0.5, 0.5, 0) has three levels within 291 meV. With it, the second pair of levels there lies 134 meV higher than the first, and the third 297 meV higher. The closest fit to one threefold level has a split-off energy of 53 meV. That doesn't count as a value, since unrelated levels can fit an energy so far under their spread by chance.", "Spins at the valence edge: the band's two branches lie 11 meV apart, with their spins along [2 0 3]. The edge is a valley away from the k-points at which time reversal makes them meet, so it has no linear coefficient. Of such points the band comes nearest to the edge at the zone-boundary point k = (0, 0, 0.5), 4.3 meV lower, near which its branches part by 2αk, with α of 0.07 eV Å roughly along [3 0 −1], under 0.05 along [0 1 0], and next to nothing at right angles to both.", "Spins at the conduction edge: the band's two branches lie 4.1 meV apart. The edge lies 0.057 Å⁻¹ from the zone-boundary point k = (0.5, 0.5, 0), where time reversal makes them meet, and under 1 meV lower than the band there. Near that point they have no splitting that is linear in k, or one with a coefficient under 0.05 eV Å. The fit gives about 0.040, which is too small to be resolved here."]}, "run_times": {"this_property": ["r²SCAN single point, 2 runs (9 atoms): 17 s (36 k-points) and 37 s (144 k-points) on 4 vCPUs (Intel Xeon).", "r²SCAN single point with band energies (9 atoms, 90 k-points, bands at 148 k-points): 14 s on 16 vCPUs (Intel Xeon).", "r²SCAN single point with band energies (9 atoms, 90 k-points, bands at 60 k-points): 54 s on 4 vCPUs (Intel Xeon).", "r²SCAN+SOC single point with band energies (9 atoms, 60 k-points, with a search for the band edges over many further k-points): 19 s on 16 vCPUs (AMD EPYC).", "Together these used 16 vCPU-minutes."]}}